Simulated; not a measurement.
{"formula": "CaSnTeO6", "space_group": "P312", "property": "large polarons", "method": {"name": "r²SCAN, by Fröhlich's model and Feynman's solution of it, from the band masses, the Born charges and the vibrations at Γ", "program": "dft", "known_error": "In our tests on six simple semiconductors and halides, the electrons' coupling lay within 20% of the value that follows from measurements in five (listed by Devreese, arXiv:cond-mat/0004497) and was half of it in CuCl (whose measured phonon we took from memory), and holes, edges of d or f bands and compounds of Pb, Bi or Po weren't tested."}, "notes": ["Spin–orbit coupling is left out. Where an edge is made of the levels of Sn or Te, other than s levels, it can change that carrier's mass severalfold, and the other values change with the mass.", "Masses are in electron masses, at the polar phonons' energy from each band edge, and α is the Fröhlich coupling. The model leaves out short-range forces, which can trap a carrier whatever its α.", "Here k is in the reciprocal vectors of the cell that is given.", "The remaining notes are on the crystal's structure and ground state.", "The gap in r²SCAN is typically 20 to 30% too narrow, by our tests."], "structure": {"cell": {"a": 5.282, "c": 5.007}, "sites": [["Ca", "1a", 0, 0, 0], ["Sn", "1d", "1/3", "2/3", 0.5], ["Te", "1f", "2/3", "1/3", 0.5], ["O", "6l", 0.3762, 0.0187, 0.7169]], "relaxed_in": "r²SCAN", "starting_structure": "a calculated one, made by putting other elements into a structure from the Materials Project or the Crystallography Open Database and relaxing it with the learned potential PET-OMat"}, "values": {"electron_frohlich_coupling": 1.84, "electron_polaron_binding_meV": 122, "electron_polaron_mass_m_e": 0.61, "hole_frohlich_coupling": 5.69, "hole_polaron_binding_meV": null, "hole_polaron_mass_m_e": null, "mean_longitudinal_polar_phonon_meV": 65}, "ground_state": {"method": "r²SCAN", "program": "dft", "energy_above_hull_meV_per_atom": 0, "magnetic_order": "none"}, "notes_on_the_results": {"notes": ["ε∞ is 3.35 and ε₀ is 8.96, and 1/ε∞ − 1/ε₀, as a mean over directions, is 0.187. The longitudinal polar modes that screen most lie between 29 and 89 meV. One mean stands for them only roughly.", "Electrons, at Γ: the conductivity mass is 0.43, and α uses ⟨√m⟩² = 0.44. Summed over the polar modes, α is 1.84, and with a mean phonon of 65 meV the length √(ħ/2mω) is 11.6 Å. The polaron is bound by 122 meV, and its mass is 0.61.", "Holes, at a point near k = (0.66, −0.32, 0.24): the conductivity mass is 4.0, and α uses ⟨√m⟩² = 4.3. Summed over the polar modes, α is 5.69, and with a mean phonon of 66 meV the length √(ħ/2mω) is 3.7 Å. The polaron is bound by 413 meV, and its mass is 34. With the band's anisotropy, the coupling is taken to add to the polaron's mass as α = 6.33 would in a round band. The polaron's binding and mass count as no value, since so strongly coupled a carrier may well trap itself and hop, which a large polaron's model doesn't describe."]}, "run_times": {"this_property": ["r²SCAN DFPT Γ-point phonons, permittivity and Born charges with their ground state (9 atoms, 96 k-points, further k-points of its own for the field's response): 27 s on 4 vCPUs (AMD EPYC 9R45).", "r²SCAN single point with band energies, 2 runs (9 atoms, 96 k-points): 14 s (bands at 56 k-points) and 29 s (bands at 197 k-points) on 4 vCPUs (AMD EPYC).", "Together these used 4.7 vCPU-minutes."]}}